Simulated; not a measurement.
{"title": "MeOH replacing I on (*Ge)₂(*GeI)GeI, on Ge(100)-(2×1), with one I on each dimer atom", "sort": "exchange of an end group", "process": "chemical etching, by neutral molecules or atoms in a vacuum, with no ions, light or solvent", "equation": "(*Ge)₂(*GeI)GeI + MeOH(g) → (*Ge)₂(*GeI)Ge(OCH₃) + HI(g)", "notation": "A star marks an atom that is bound to the rest of the solid, a dot a dangling bond, and (g) one molecule or atom in the gas.", "surface": "Ge(100)-(2×1), with one I on each dimer atom. It was made from the H-ended face, with I in place of each H.", "molecules": ["MeOH, methanol"], "series": [{"series": "A molecule breaks one of a surface atom's bonds (the proton's relay: none; the surface: Ge(100)-(2×1), with one I on each dimer atom; the site: 1; the bond: to I; the atom's end groups: I; the atom's bonds to the solid: 3)", "what_changes": "the etchant", "here": "MeOH"}, {"series": "A molecule breaks one of a surface atom's bonds (the etchant: MeOH; the proton's relay: none; the atom's end groups: I; the atom's bonds to the solid: 3; the kind of bond: an end group's)", "what_changes": "the surface and its site", "here": "Ge(100)-(2×1), with one I on each dimer atom; site 1; (*Ge)₂(*GeI)GeI; bond to I"}, {"series": "A molecule breaks one of a surface atom's bonds (the etchant: MeOH; the proton's relay: none; the surface: Ge(100)-(2×1), with one X on each dimer atom; the site: 1; the bond: to X; the atom's end groups: X; the atom's bonds to the solid: 3)", "what_changes": "the halogen X", "here": "I"}], "method": {"slab": "The slab was cut from the bulk crystal, with 7 atomic layers and an H-capped back. The lowest 2 layers and their H are held. For this record DFT relaxed all but the 32 held atoms of the slab's 80 (Ge₅₆H₁₆I₈), in a periodic cell of 11.31 by 11.31 Å at 90° (1.28 nm²) that is 30 Å high. The cell's sides and the held atoms' places were set beforehand, with our DFT code, another plane-wave PAW code.", "dft": "Plane-wave PAW DFT in VASP 6.6.1, with a cutoff of 500 eV, a 2×2 mesh of k-points shifted from Γ by 0.5 and 0.5 of a step, Gaussian smearing of 0.01 eV and a dipole correction. Each gas is one molecule in a box, at the same cutoff. The PAW datasets are VASP's C_GW_new, Ge_GW, Ge_d, H_GW, I and O_GW_new, whose projectors are applied in real space on slabs. Of an element's two, the one with the d shell as valence is for its atoms in the bonds that the search named, those that leave, those bound to N, O or F before the step, and a gas's. Structures were converged on r²SCAN+rVV10's own forces, to 0.045 eV/Å unless a doubt says otherwise, by our optimiser, in which a learned potential only chooses the next point. Each energy is then a single point from a fresh start, with its total moment held at a whole number. Where a closed shell on a slab had orbitals that polarise easily, or a narrow gap, a start with opposed moments was tried too, and a triplet if that won, if the gap was narrow or, in r²SCAN+rVV10, if one atom had filled and empty levels close together. A molecule with a small gap was tried at other total moments. Other methods began from r²SCAN+rVV10's moments, and on a slab kept an open shell's total. The lowest state is given, and that search can miss a lower one. The values in HSE06-D3(BJ), rev-vdW-DF2 and RPBE are such single points on r²SCAN+rVV10's structures, and not those methods' own minima or saddles. RPBE has no dispersion term, so can put a state that dispersion binds, as it does a large adsorbed molecule, far too high. Short launches in RPBE start each run, seed its spins, and print the charges of r²SCAN+rVV10's orbitals, which they then hold still. Their energies and forces, of which VASP can warn, aren't used. HSE06's exact exchange is on VASP's coarser grid (PRECFOCK = Fast), which by an estimate puts about 1% of such cases off by 0.02 to 0.05 eV, or over 10% of a small value.", "search": "Paths were searched with the potential PET-MAD (PET-MAD-S 1.6, learned from r²SCAN without spin), with D3(BJ) added. From 1 choice of reacting atoms it relaxed 297 poses with the bonds half made, tried to climb from 15 of them to saddles, and drove the bonds from 30 other starts, and found 36 paths, repeats included. 5 of the lowest paths were then tried in DFT. The record gives one that runs downhill from the gas if there is one, and otherwise the lowest, preferring those without side reactions. Each saddle has a negative curvature in DFT, and was followed down on both sides. A lower path, or another reaction altogether, may exist. Any barrier between the gas and the path's start wasn't searched for in DFT. Beside those counts, a second search from 28 new starts, with another learned potential, offered DFT two further paths. The lowest product was also sought by a second search, from new starts.", "clusters": "A value “on a cluster” is the slab's in HSE06-D3(BJ), plus the named method's less HSE06-D3(BJ)'s on CH13Ge4IO, which is cut from each structure around the reacting atoms, with H on its 9 cut bonds. A gas is its own cluster. Those runs are PySCF's, all-electron and scalar-relativistic (X2C), with density fitting and no counterpoise correction. The functionals are in x2c-TZVPPall with added diffuse functions, and the VV10 and rVV10 terms are evaluated on densities that were converged without them. CCSD(T) is on restricted Hartree–Fock orbitals in x2c-TZVPPall, with a frozen core, and without the empty natural orbitals that MP2 and HSE06 hardly fill. MP2 adds those orbitals and the step to x2c-QZVPPall with diffuse functions, without extrapolating. Whatever the cluster leaves out, such as most of a molecule's binding by dispersion, stays the hybrid's. As a test of the cut, the change from r²SCAN+rVV10 to HSE06-D3(BJ) in the barrier differs by 0.02 eV between cluster and slab, or 2% of that value. In six steps of deposition, ωB97M-V's values on a cluster lay a mean 0.07 eV (6%) from its values on the whole slab in our DFT code, mostly binding more, and 0.19 eV (25%) for one adsorption.", "zero_point_terms": "They are harmonic, from the vibrations of 11 atoms at and around the reacting bonds, with all the others held. DFT's are from central differences of 0.03 Å, which soften the turning of an X–H, so that a free H₂'s or HF's reads up to about 200i cm⁻¹. "}, "known_errors": ["Where 17 saddles from the same search were set against experiments, mostly for small molecules on silicon and metals, r²SCAN+rVV10's energy from the gas was off by 0.38 eV on average (70% of their mean size), and too low in 16. Against seven measured activation energies of eliminations from silanes, halodisilanes and germanes in the gas, r²SCAN+rVV10 with zero-point terms was off by 0.18 eV on average (8%), and missed our mark on the changes between like reactions (0.28 eV off, or about 100% of their mean size). On those molecules ωB97M-V (7%) and CCSD(T) (5%) met our marks. The highest step of one atom's removal didn't predict the measured activation energies of eight whole etches of Si and SiO₂, and missed our mark. Three of those, all by halogens or their atoms, had a stage for which no path to a stable product was found, and the other five were off by 0.8 eV on average (about 80%). These checks, and any counts of repeated searches, are from calculations in our DFT code, another code. The quickest 26 of 28 steps that were searched afresh in both codes had the same sort of outcome, though in one a search found only a part of the path. Their r²SCAN+rVV10 barriers and other energies differed by a mean 0.018 eV (under 2%), and by at most 0.05 eV but for two reaction energies (0.13 and 0.28 eV), whose searches probably found different products. The other 2 weren't compared.", "In a random 44 steps with a whole barrier, a harder search from another seed moved that by a mean 0.04 eV (3%), and lowered no highest saddle by over 0.05 eV, but in two it found only a barrier 0.3 or 0.5 eV (5 or 48%) higher. Of eight with a partial or stray path, it lowered one by 1.05 eV (75% of those barriers' mean). Of 11 with no barrier, it gave a saddle in one. ", "Energies are electronic ones, extrapolated to no smearing, with no zero-point, thermal or entropy terms and no spin–orbit coupling. They hold for this slab and coverage, and the slab's size wasn't varied for this case."], "doubts": ["Some of these results are doubtful; see the notes after them."], "reacting_bonds": {"mechanism_searched": "The reacting Ge atom gains OCH₃, and the I atom from which it parts gains H.", "site_and_mechanism": "directly", "bonds_to_form": ["Ge49–O82", "I73–H86"], "bonds_to_break": ["O82–H86", "Ge49–I73"]}, "outcome": "One saddle was found on the path.", "values": [{"quantity": "barrier", "definition": "The energy of the saddle less that of the adsorbed complex. The path itself starts 0.59 eV above the latter, and no barrier between those two was calculated.", "eV": {"r²SCAN+rVV10": 1.31, "CCSD(T) on a cluster": 1.5, "HSE06-D3(BJ)": 1.42, "rev-vdW-DF2": 1.15, "RPBE": 2.05, "ωB97M-V on a cluster": 1.4}, "agreement": "The slab's 3 methods with dispersion span 0.27 eV, or 21% of r²SCAN+rVV10's value.", "zero_point_term_to_add_eV": {"r²SCAN+rVV10": 0.03}}, {"quantity": "saddle's energy from the gas", "definition": "The energy of the saddle less that of the reactants apart. It's negative where the saddle lies below the gas's level.", "eV": {"r²SCAN+rVV10": 1.04, "CCSD(T) on a cluster": 1.24, "HSE06-D3(BJ)": 1.14, "rev-vdW-DF2": 0.91, "RPBE": 2.09, "ωB97M-V on a cluster": 1.14}, "agreement": "The slab's 3 methods with dispersion agree on the sign, and span 0.23 eV, or 22% of r²SCAN+rVV10's value. RPBE, without dispersion, has the same sign as r²SCAN+rVV10.", "zero_point_term_to_add_eV": {"r²SCAN+rVV10": 0.04}}, {"quantity": "reverse barrier", "definition": "The energy of the saddle less that of the path's end.", "eV": {"r²SCAN+rVV10": 0.54, "CCSD(T) on a cluster": 0.67, "HSE06-D3(BJ)": 0.46, "rev-vdW-DF2": 0.37, "RPBE": 1.19, "ωB97M-V on a cluster": 0.54}, "agreement": "The slab's 3 methods with dispersion span 0.17 eV, or 31% of r²SCAN+rVV10's value.", "zero_point_term_to_add_eV": {"r²SCAN+rVV10": 0.13}}, {"quantity": "largest rise", "definition": "Each method's own largest rise from one state to a later one, between the reactants and the products, among the states that it calculated. In r²SCAN+rVV10 it's from the adsorbed complex to the saddle.", "eV": {"r²SCAN+rVV10": 1.31, "CCSD(T) on a cluster": 1.5, "HSE06-D3(BJ)": 1.42, "rev-vdW-DF2": 1.15, "RPBE": 2.09, "ωB97M-V on a cluster": 1.4}, "agreement": "The slab's 3 methods with dispersion span 0.27 eV, or 21% of r²SCAN+rVV10's value.", "zero_point_term_to_add_eV": {"r²SCAN+rVV10": 0.03}}, {"quantity": "adsorption energy", "definition": "The energy of the adsorbed complex less that of the reactants apart. It's negative where the gas binds, before it reacts. Only places near the reacting sites were searched.", "eV": {"r²SCAN+rVV10": -0.27, "CCSD(T) on a cluster": -0.26, "HSE06-D3(BJ)": -0.27, "rev-vdW-DF2": -0.25, "RPBE": 0.05, "ωB97M-V on a cluster": -0.26}, "agreement": "The slab's 3 methods with dispersion agree on the sign, and span 0.02 eV, or 7% of r²SCAN+rVV10's value. RPBE, without dispersion, has the opposite sign to r²SCAN+rVV10.", "zero_point_term_to_add_eV": {"r²SCAN+rVV10": 0.01}}, {"quantity": "reaction energy", "definition": "The energy of the products apart less that of the reactants apart. It's negative where the step releases energy. The surface after was relaxed from this path's end, and may not be in its lowest form.", "eV": {"r²SCAN+rVV10": 0.69, "CCSD(T) on a cluster": 0.83, "HSE06-D3(BJ)": 0.95, "rev-vdW-DF2": 0.73, "RPBE": 0.64, "ωB97M-V on a cluster": 0.84}, "agreement": "The slab's 3 methods with dispersion agree on the sign, and span 0.26 eV, or 38% of r²SCAN+rVV10's value. RPBE, without dispersion, has the same sign as r²SCAN+rVV10.", "zero_point_term_to_add_eV": {"r²SCAN+rVV10": -0.13}}, {"quantity": "reaction energy before anything leaves", "definition": "The energy of the path's end less that of the reactants apart.", "eV": {"r²SCAN+rVV10": 0.5, "CCSD(T) on a cluster": 0.58, "HSE06-D3(BJ)": 0.68, "rev-vdW-DF2": 0.54, "RPBE": 0.91, "ωB97M-V on a cluster": 0.59}, "agreement": "The slab's 3 methods with dispersion agree on the sign, and span 0.18 eV, or 36% of r²SCAN+rVV10's value. RPBE, without dispersion, has the same sign as r²SCAN+rVV10.", "zero_point_term_to_add_eV": {"r²SCAN+rVV10": -0.09}}, {"quantity": "desorption energy of what leaves", "definition": "The energy of the products apart less that of the path's end. It includes the surface's relaxation afterwards, and no barrier to it was searched for.", "eV": {"r²SCAN+rVV10": 0.19, "CCSD(T) on a cluster": 0.25, "HSE06-D3(BJ)": 0.26, "rev-vdW-DF2": 0.19, "RPBE": -0.27, "ωB97M-V on a cluster": 0.25}, "agreement": "The slab's 3 methods with dispersion agree on the sign, and span 0.07 eV, or 37% of r²SCAN+rVV10's value. RPBE, without dispersion, has the opposite sign to r²SCAN+rVV10.", "zero_point_term_to_add_eV": {"r²SCAN+rVV10": -0.04}}], "rate_constants": {"about": "log₁₀ of rates in s⁻¹ over one saddle at one site, by harmonic transition-state theory. Each takes its method's energies, and r²SCAN+rVV10's quantum vibrations of the atoms that the zero-point terms cover, with those under 50 cm⁻¹ raised to that. The spread is that of the methods with dispersion. It isn't the whole error, since tunnelling, other paths, anharmonic motion and the other atoms' entropy are left out. None is given where a barrier is too low for the theory, or from a molecule that the method binds by under 3kT. They haven't been checked against measurements, and aren't rates of growth or etching.", "tables": [{"of": "From the gas over the saddle. It's for a free site and an ideal gas at 1 Torr, and holds while adsorbed molecules mostly desorb again. None is given where they would mostly fill the site.", "rates": [{"celsius": 25, "log10_per_second": {"r²SCAN+rVV10": -17.9, "CCSD(T) on a cluster": -21.4, "HSE06-D3(BJ)": -19.7, "rev-vdW-DF2": -15.7, "RPBE": -35.8, "ωB97M-V on a cluster": -19.6}, "spread_in_decades": 5.7}, {"celsius": 250, "log10_per_second": {"r²SCAN+rVV10": -10.1, "CCSD(T) on a cluster": -12.1, "HSE06-D3(BJ)": -11.1, "rev-vdW-DF2": -8.9, "RPBE": -20.3, "ωB97M-V on a cluster": -11.1}, "spread_in_decades": 3.2}, {"celsius": 600, "log10_per_second": {"r²SCAN+rVV10": -5.8, "CCSD(T) on a cluster": -7.0, "HSE06-D3(BJ)": -6.5, "rev-vdW-DF2": -5.1, "RPBE": -11.9, "ωB97M-V on a cluster": -6.4}, "spread_in_decades": 1.9}]}, {"of": "From the adsorbed complex over the saddle. The molecule can desorb instead, so this doesn't rank gases by how readily they react.", "rates": [{"celsius": 25, "log10_per_second": {"r²SCAN+rVV10": -12.5, "CCSD(T) on a cluster": -15.7, "HSE06-D3(BJ)": -14.3, "rev-vdW-DF2": -9.9, "RPBE": null, "ωB97M-V on a cluster": -14.0}, "spread_in_decades": 5.8}, {"celsius": 250, "log10_per_second": {"r²SCAN+rVV10": -3.2, "CCSD(T) on a cluster": -5.0, "HSE06-D3(BJ)": -4.2, "rev-vdW-DF2": -1.7, "RPBE": null, "ωB97M-V on a cluster": -4.0}, "spread_in_decades": 3.3}, {"celsius": 600, "log10_per_second": {"r²SCAN+rVV10": 1.7, "CCSD(T) on a cluster": 0.6, "HSE06-D3(BJ)": 1.1, "rev-vdW-DF2": 2.6, "RPBE": null, "ωB97M-V on a cluster": 1.2}, "spread_in_decades": 2.0}]}, {"of": "Backwards from the path's end over the saddle. The molecule can desorb instead, so this doesn't rank gases by how readily they react.", "rates": [{"celsius": 25, "log10_per_second": {"r²SCAN+rVV10": 0.1, "CCSD(T) on a cluster": -2.0, "HSE06-D3(BJ)": 1.5, "rev-vdW-DF2": 3.0, "RPBE": null, "ωB97M-V on a cluster": 0.1}, "spread_in_decades": 5.0}, {"celsius": 250, "log10_per_second": {"r²SCAN+rVV10": 4.7, "CCSD(T) on a cluster": 3.5, "HSE06-D3(BJ)": 5.5, "rev-vdW-DF2": 6.4, "RPBE": null, "ωB97M-V on a cluster": 4.7}, "spread_in_decades": 2.9}]}]}, "notes": ["A separate search over sites and conformers found no product of this equation alone that lies more than 0.05 eV below this path's.", "The first search's path had its top at +1.68 eV from the reactants apart in r²SCAN+rVV10, and a saddle at which none of the step's bonds was clearly changing. So the search was repeated from another seed. This record gives the second path. The first's reaction energy is +0.66 eV."], "states": {"about": "All of these are r²SCAN+rVV10's, unless a key names another method. An atom's number is its place in the cell, and a bonded neighbour is any atom within about 1.3 times the sum of the covalent radii, which at a saddle can be a mere contact. Energies count from the surface before the step, with any arriving gas far away. An imaginary wavenumber is from DFT's curvature along a direction that the optimiser's model gave, so its size is roughly a lower limit. Stiff vibrations are the harmonic ones above 1300 cm⁻¹, of the atoms around the reacting bonds alone. A slab's gap and edges are those of the whole thin slab at its k-points, surface states and underside included, so they aren't the material's own. Those points omit Γ, so they can overstate even the slab's gap, and serve only to compare states. Where a molecule has no bound empty level, its LUMO is a state of its box. The dipole is the whole cell's, and is positive where its positive end is on top. Bader's charges are left out where their basins were doubtful, and on a slab with covalent bonds between like atoms, where their signs can mislead. Hirshfeld's are on another scale, and are usually several times smaller. ", "in_order": [{"state": "the surface before the step", "is": "a minimum", "lengths_Å": {"Ge49–I73": 2.52}, "bonded_neighbours_Å": {"Ge49": "Ge41 2.43, Ge42 2.43, Ge52 2.52, I73 2.52", "I73": "Ge49 2.52"}, "hirshfeld_charges_e": {"Ge49": 0.04, "I73": -0.05}, "gap_eV": {"r²SCAN+rVV10": 1.13, "HSE06-D3(BJ)": 1.51}, "band_edges_from_the_vacuum_eV": {"r²SCAN+rVV10": {"highest_filled": -5.55, "lowest_empty": -4.41}, "HSE06-D3(BJ)": {"highest_filled": -5.82, "lowest_empty": -4.31}}, "dipole_e_Å": -0.61}, {"state": "the arriving gas", "is": "a molecule of CH₄O", "lengths_Å": {"O82–H86": 0.96}, "stiff_vibrations_per_cm": [1369, 1464, 1487, 1501, 2985, 3039, 3116, 3801], "bonded_neighbours_Å": {"O82": "H86 0.96, C81 1.42", "H86": "O82 0.96"}, "hirshfeld_charges_e": {"O82": -0.24, "H86": 0.16}, "homo_lumo_gap_eV": {"r²SCAN+rVV10": 6.37, "HSE06-D3(BJ)": 7.04}}, {"state": "the adsorbed complex", "is": "a minimum off the path, the lowest that was found with the gas whole, which may lie at another site", "energy_eV": -0.27, "lengths_Å": {"O82–H86": 0.97, "H86–I76": 3.03, "H86–I73": 3.11}, "stiff_vibrations_per_cm": [1366, 1461, 1479, 1494, 2969, 3020, 3109, 3729], "bonded_neighbours_Å": {"I73": "Ge49 2.52", "I76": "Ge52 2.53", "O82": "H86 0.97, C81 1.42", "H86": "O82 0.97"}, "hirshfeld_charges_e": {"I73": -0.02, "I76": -0.01, "O82": -0.24, "H86": 0.09}, "gap_eV": {"r²SCAN+rVV10": 1.14, "HSE06-D3(BJ)": 1.51}, "dipole_e_Å": -0.77}, {"state": "the path's start", "is": "a minimum", "energy_eV": 0.32, "lengths_Å": {"Ge49–O82": 2.8, "I73–H86": 3.1, "O82–H86": 0.97, "Ge49–I73": 2.56}}, {"state": "the saddle", "is": "a saddle", "energy_eV": 1.04, "lengths_Å": {"Ge49–O82": 1.99, "I73–H86": 2.19, "O82–H86": 1.02, "Ge49–I73": 3.29}, "angles_deg": {"H86–O82–Ge49": 99, "I73–Ge49–O82": 66, "O82–H86–I73": 142, "Ge49–I73–H86": 46}, "stiff_vibrations_per_cm": [1374, 1429, 1447, 1471, 2668, 3036, 3142, 3163], "bonded_neighbours_Å": {"Ge49": "O82 1.99, Ge42 2.45, Ge41 2.49, Ge52 2.56", "I73": "none", "O82": "H86 1.02, C81 1.46, Ge49 1.99", "H86": "O82 1.02"}, "hirshfeld_charges_e": {"Ge49": 0.16, "I73": -0.26, "O82": -0.12, "H86": 0.08}, "gap_eV": {"r²SCAN+rVV10": 1.09, "HSE06-D3(BJ)": 1.46}, "dipole_e_Å": -0.71}, {"state": "the path's end", "is": "a minimum", "energy_eV": 0.5, "lengths_Å": {"Ge49–O82": 1.79, "I73–H86": 1.62, "O82–H86": 2.46, "Ge49–I73": 5.51}, "stiff_vibrations_per_cm": [1454, 1469, 1480, 2246, 2976, 3066, 3098], "bonded_neighbours_Å": {"Ge49": "O82 1.79, Ge42 2.44, Ge41 2.48, Ge52 2.52", "I73": "H86 1.62", "O82": "C81 1.43, Ge49 1.79", "H86": "I73 1.62"}, "hirshfeld_charges_e": {"Ge49": 0.18, "I73": -0.04, "O82": -0.23, "H86": 0.03}, "gap_eV": {"r²SCAN+rVV10": 1.15, "HSE06-D3(BJ)": 1.53}, "dipole_e_Å": -0.67}, {"state": "the surface after the step", "is": "a minimum", "lengths_Å": {"Ge49–O82": 1.77}, "stiff_vibrations_per_cm": [1460, 1464, 1480, 2987, 3065, 3075], "bonded_neighbours_Å": {"Ge49": "O82 1.77, Ge42 2.45, Ge41 2.47, Ge52 2.54", "O82": "C81 1.43, Ge49 1.77"}, "hirshfeld_charges_e": {"Ge49": 0.18, "O82": -0.23}, "gap_eV": {"r²SCAN+rVV10": 1.16, "HSE06-D3(BJ)": 1.54}, "band_edges_from_the_vacuum_eV": {"r²SCAN+rVV10": {"highest_filled": -5.45, "lowest_empty": -4.29}, "HSE06-D3(BJ)": {"highest_filled": -5.72, "lowest_empty": -4.18}}, "dipole_e_Å": -0.52}, {"state": "the leaving gas", "is": "a molecule of HI", "lengths_Å": {"I73–H86": 1.61}, "stiff_vibrations_per_cm": [2342], "bonded_neighbours_Å": {"I73": "H86 1.61", "H86": "I73 1.61"}, "hirshfeld_charges_e": {"I73": -0.04, "H86": 0.04}, "homo_lumo_gap_eV": {"r²SCAN+rVV10": 5.61, "HSE06-D3(BJ)": 6.2}}]}, "structures": {"about": "Positions in Å of the reacting groups and the atoms that hold them, with the vacuum along +z. The minima and saddles are r²SCAN+rVV10's. The slab is periodic in its plane, so two bonded atoms may be printed a cell apart.", "the path's start": "Ge41 4.35 4.16 14.08; Ge42 7.11 6.94 13.97; Ge49 6.28 5.05 15.35; Ge52 8.05 3.30 15.17; I73 6.25 5.24 17.90; C81 3.18 5.85 16.48; O82 4.05 6.71 15.75; H83 3.71 4.99 16.88; H84 2.70 6.37 17.31; H85 2.40 5.49 15.80; H86 4.47 7.29 16.40", "the saddle": "Ge41 4.33 4.21 14.06; Ge42 7.16 6.99 13.96; Ge49 6.26 5.15 15.31; Ge52 8.01 3.28 15.28; I73 7.66 5.55 18.25; C81 4.18 5.33 17.34; O82 5.14 6.15 16.62; H83 4.60 4.35 17.54; H84 3.94 5.83 18.28; H85 3.28 5.27 16.72; H86 5.87 6.38 17.30", "the path's end": "Ge41 4.32 4.24 14.08; Ge42 7.15 7.02 13.95; Ge49 6.26 5.19 15.30; Ge52 7.97 3.34 15.28; I73 7.75 5.91 20.56; C81 5.16 4.86 17.78; O82 6.07 5.66 17.02; H83 5.40 3.79 17.73; H84 5.24 5.18 18.82; H85 4.14 5.02 17.44; H86 7.58 5.93 18.94"}, "notes_on_the_results": {"doubts": ["The path's start lies 0.59 eV above the adsorbed complex. No path up to it was converged, so a higher saddle may lie there."]}, "run_times": ["search for the step's paths with the learned potential PET-MAD and D3(BJ), 2 runs (86 atoms): 2,073 to 3,458 s each on 16 vCPUs (AMD EPYC, Intel Xeon).", "starts for a second search with the learned potential PET-MAD and D3(BJ), 2 runs (86 atoms): 226 to 402 s each on 8 vCPUs (AMD EPYC).", "searches for saddles and their ends with a learned potential, and not DFT, 2 runs (86 atoms): 46 to 170 s each on one shared H100.", "single points on a second search's paths with the learned potential PET-MAD and D3(BJ), 2 runs (86 atoms): 39 to 53 s each on 4 vCPUs (Intel Xeon).", "search for the lowest product with the learned potential PET-MAD and D3(BJ) (86 atoms): 214 s on 16 vCPUs (AMD EPYC).", "first guesses at the step's saddles with the learned potential PET-MAD and D3(BJ) (86 atoms): 183 s on 16 vCPUs (Intel Xeon).", "relaxations with a learned potential, and not DFT (84 atoms): 25 s on one shared H100.", "checks of the proposed structures with the learned potential PET-MAD and D3(BJ) (86 atoms): 31 s on 8 vCPUs (AMD EPYC).", "single points of a molecule or a capped cluster in HSE06-D3(BJ), ωB97M-V, r²SCAN+rVV10, in a triple-zeta basis, in PySCF, 4 runs (2 to 18 atoms): 14 to 143 s each on 8 vCPUs (AMD EPYC).", "CCSD(T) of a molecule or a capped cluster in a triple-zeta basis, with MP2 in a quadruple-zeta one, in PySCF, 2 runs (14 to 18 atoms): 947 to 1,015 s each on 16 vCPUs (AMD EPYC, Intel Xeon).", "CCSD(T) of a molecule or a capped cluster in a triple-zeta basis, with MP2 in a quadruple-zeta one, in PySCF, 2 runs (2 to 6 atoms): 13 to 15 s each on 8 vCPUs (AMD EPYC).", "single points of a molecule or a capped cluster in HSE06-D3(BJ), ωB97M-V, r²SCAN+rVV10, in a triple-zeta basis, in PySCF, 3 runs (20 atoms): 136 to 157 s each on 16 vCPUs (AMD EPYC, Intel Xeon).", "CCSD(T) of a molecule or a capped cluster in a triple-zeta basis, with MP2 in a quadruple-zeta one, in PySCF, in which at least one calculation stopped for want of memory, 3 runs (20 atoms): 76 to 98 s each on 16 vCPUs (AMD EPYC, Intel Xeon).", "CCSD(T) of a molecule or a capped cluster in a triple-zeta basis, with MP2 in a quadruple-zeta one, in PySCF, 3 runs (20 atoms): 1,586 to 2,759 s each on 32 vCPUs (AMD EPYC, Intel Xeon)."]}